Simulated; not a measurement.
{"formula": "NbBr5", "space_group": "P-1", "property": "formation and cohesive energy", "units": {"formation energy": "eV per atom", "cohesive energy": "eV per atom"}, "notes": ["The measured volume is a single paper's, mostly at room temperature, and other papers' can differ from it by 1 or 2%.", "These energies are for 0 K, without zero-point motion, and without spin–orbit coupling unless their method names it.", "The starting structure is a measured one from the Crystallography Open Database, with 12 atoms in the primitive cell.", "A method without structure_from relaxed the crystal itself. Its time sums all of its runs on this crystal, with any search of magnetic orders. A method with structure_from starts from that ground state, whose runs its time leaves out, and so does one with relaxed_again_from, which then relaxes the crystal by its own method. Runs on elements and free atoms, which many crystals share, are mostly left out too. Machines differ, so like runs' times can differ severalfold. K-points are counted before symmetry."], "caution": "Some of these results are doubtful; see the notes after them.", "calculated": {"the local density approximation": [{"method": "LDA", "program": "our DFT code", "notes": ["Its PAW files were made for PBE, and in tests two programs' LDA formation energies typically differed by 0.01 eV per atom, and by 0.02 in oxides."], "values": {"formation energy": -0.844}, "volume_above_measured_percent": -7.9, "vCPU_hours": 0.2, "longest_run": "Our DFT code, LDA relaxation (12 atoms, 32 k-points, 8 steps): 19 s on 16 vCPUs (AMD EPYC)"}], "GGAs": [{"method": "AM05", "program": "VASP 6.6.1", "caution": "Some of these results are doubtful; see the notes after them.", "values": {"formation energy": -0.87}, "volume_above_measured_percent": 280.5}, {"method": "BLYP", "program": "our DFT code", "caution": "Some of these results are doubtful; see the notes after them.", "values": {"formation energy": -0.985}, "volume_above_measured_percent": 392.8, "vCPU_hours": 0.38, "longest_run": "Our DFT code, BLYP relaxation (12 atoms, 24 k-points, 26 steps): 3.0 min on 4 vCPUs (AMD EPYC)"}, {"method": "PBE", "program": "VASP 6.6.1", "caution": "Some of these results are doubtful; see the notes after them.", "values": {"formation energy": -0.896}, "volume_above_measured_percent": 34.8}, {"method": "PBE", "program": "our DFT code", "caution": "Some of these results are doubtful; see the notes after them.", "values": {"formation energy": -0.897}, "volume_above_measured_percent": 35.2, "vCPU_hours": 0.18, "longest_run": "Our DFT code, PBE relaxation (12 atoms, 24 k-points, 13 steps): 38 s on 4 vCPUs (AMD EPYC)"}, {"method": "PBEsol", "program": "our DFT code", "values": {"formation energy": -0.856}, "volume_above_measured_percent": 4.5, "vCPU_hours": 0.12, "longest_run": "Our DFT code, PBEsol relaxation (12 atoms, 24 k-points, 9 steps): 21 s on 4 vCPUs (AMD EPYC)"}, {"method": "PBEsol", "program": "VASP 6.6.1", "values": {"formation energy": -0.856}, "volume_above_measured_percent": 4.4}, {"method": "revPBE", "program": "our DFT code", "caution": "Some of these results are doubtful; see the notes after them.", "values": {"formation energy": -0.923}, "volume_above_measured_percent": 116.2, "vCPU_hours": 0.32, "longest_run": "Our DFT code, revPBE relaxation (12 atoms, 24 k-points, 24 steps): 98 s on 4 vCPUs (AMD EPYC)"}, {"method": "RPBE", "program": "our DFT code", "caution": "Some of these results are doubtful; see the notes after them.", "values": {"formation energy": -0.92}, "volume_above_measured_percent": 73.9, "vCPU_hours": 0.2, "longest_run": "Our DFT code, RPBE relaxation (12 atoms, 24 k-points, 22 steps): 76 s on 4 vCPUs (AMD EPYC)"}], "GGAs with dispersion forces": [{"method": "BEEF-vdW", "program": "VASP 6.6.1", "values": {"formation energy": -0.898}, "volume_above_measured_percent": 21.1}, {"method": "optB86b-vdW", "program": "VASP 6.6.1", "values": {"formation energy": -0.875}, "volume_above_measured_percent": 1.0}, {"method": "optB88-vdW", "program": "VASP 6.6.1", "values": {"formation energy": -0.905}, "volume_above_measured_percent": 2.3}, {"method": "PBE+D3", "program": "our DFT code", "values": {"formation energy": -0.834}, "volume_above_measured_percent": 2.0, "vCPU_hours": 0.15, "longest_run": "Our DFT code, PBE+D3 single point (12 atoms, 24 k-points, spin-polarised): 25 s on 4 vCPUs (AMD EPYC)"}, {"method": "rev-vdW-DF2", "program": "VASP 6.6.1", "values": {"formation energy": -0.877}, "volume_above_measured_percent": 1.4}, {"method": "revPBE+D3", "program": "our DFT code", "values": {"formation energy": -0.808}, "volume_above_measured_percent": -0.7, "vCPU_hours": 0.13, "longest_run": "Our DFT code, revPBE+D3 relaxation (12 atoms, 24 k-points, 8 steps): 19 s on 4 vCPUs (AMD EPYC)"}, {"method": "rVV10", "program": "VASP 6.6.1", "values": {"formation energy": -0.862}, "volume_above_measured_percent": 1.9}, {"method": "vdW-DF-cx", "program": "VASP 6.6.1", "values": {"formation energy": -0.862}, "volume_above_measured_percent": 1.1}, {"method": "vdW-DF2", "program": "VASP 6.6.1", "values": {"formation energy": -0.943}, "volume_above_measured_percent": 12.6}, {"method": "vdW-DF3-opt2", "program": "VASP 6.6.1", "values": {"formation energy": -0.872}, "volume_above_measured_percent": -0.8}], "meta-GGAs": [{"method": "LAK", "program": "VASP 6.6.1", "values": {"formation energy": -1.012}, "volume_above_measured_percent": 6.5}, {"method": "MS2", "program": "VASP 6.6.1", "values": {"formation energy": -0.883}, "volume_above_measured_percent": 15.0}, {"method": "revTPSS", "program": "VASP 6.6.1", "notes": ["In our tests this functional took one or more elements, which it isn't run on, to energies that seem too low by over 0.1 eV per atom. A compound could do the same."], "caution": "Some of these results are doubtful; see the notes after them.", "values": {"formation energy": -0.901}, "volume_above_measured_percent": 69.1}, {"method": "r²SCAN", "program": "our DFT code", "values": {"formation energy": -1.031, "cohesive energy": 3.21}, "volume_above_measured_percent": 10.4, "vCPU_hours": 0.2, "longest_run": "Our DFT code, r²SCAN single point with band energies (12 atoms, 24 k-points, bands at 30 k-points): 17 s on 4 vCPUs (AMD EPYC)"}, {"method": "r²SCAN", "program": "VASP 6.6.1", "values": {"formation energy": -1.036, "cohesive energy": 3.2}, "volume_above_measured_percent": 10.2}, {"method": "r²SCAN", "program": "ABINIT 10.8.3", "values": {"formation energy": -1.036}, "volume_above_measured_percent": 10.2}, {"method": "r²SCAN+D3", "program": "our DFT code", "values": {"formation energy": -1.001}, "volume_above_measured_percent": 2.8, "vCPU_hours": 0.31, "longest_run": "Our DFT code, r²SCAN+D3 relaxation (12 atoms, 120 k-points, 2 steps): 23 s on 16 vCPUs (AMD EPYC)"}, {"method": "r²SCAN+D4", "program": "our DFT code", "values": {"formation energy": -1.022}, "volume_above_measured_percent": 4.9, "vCPU_hours": 0.24, "longest_run": "Our DFT code, r²SCAN+D4 single point (12 atoms, 24 k-points, spin-polarised): 20 s on 4 vCPUs (AMD EPYC)"}, {"method": "r²SCAN+rVV10", "program": "our DFT code", "values": {"formation energy": -1.007, "cohesive energy": 3.37}, "volume_above_measured_percent": 1.1, "vCPU_hours": 0.22, "longest_run": "Our DFT code, r²SCAN+rVV10 relaxation (12 atoms, 24 k-points, 7 steps): 11 s on 16 vCPUs (AMD EPYC)"}, {"method": "r²SCAN-L", "program": "VASP 6.6.1", "notes": ["In our tests this functional took one or more elements, which it isn't run on, to energies that seem too low by over 0.1 eV per atom. A compound could do the same."], "values": {"formation energy": -0.998}, "volume_above_measured_percent": 8.9}, {"method": "SCAN", "program": "VASP 6.6.1", "values": {"formation energy": -0.989}, "volume_above_measured_percent": 7.2}], "hybrid functionals": [{"method": "B3LYP", "program": "our DFT code", "caution": "Some of these results are doubtful; see the notes after them.", "values": {"formation energy": -1.059}, "volume_above_measured_percent": 302.0, "vCPU_hours": 1.9, "longest_run": "Our DFT code, B3LYP relaxation (12 atoms, 18 k-points, 21 steps): 4.6 min on 16 vCPUs (AMD EPYC)"}, {"method": "HSE06", "program": "our DFT code", "caution": "Some of these results are doubtful; see the notes after them.", "values": {"formation energy": -0.99}, "volume_above_measured_percent": 31.5, "vCPU_hours": 0.9, "longest_run": "Our DFT code, HSE06 relaxation (12 atoms, 18 k-points, 11 steps): 72 s on 16 vCPUs (Intel Xeon)"}, {"method": "HSE06", "program": "VASP 6.6.1", "caution": "Some of these results are doubtful; see the notes after them.", "values": {"formation energy": -0.991}, "volume_above_measured_percent": 35.3}, {"method": "HSE06+D3", "program": "our DFT code", "values": {"formation energy": -0.9}, "volume_above_measured_percent": -1.5, "vCPU_hours": 0.77, "longest_run": "Our DFT code, HSE06+D3 relaxation (12 atoms, 18 k-points, 6 steps): 64 s on 16 vCPUs (AMD EPYC)"}, {"method": "HSEsol", "program": "our DFT code", "values": {"formation energy": -0.974}, "volume_above_measured_percent": 8.0, "vCPU_hours": 5.1, "longest_run": "Our DFT code, HSEsol relaxation (12 atoms, 18 k-points, 7 steps): 16 min on 16 vCPUs (AMD EPYC)"}, {"method": "PBE0", "program": "our DFT code", "caution": "Some of these results are doubtful; see the notes after them.", "values": {"formation energy": -0.999}, "volume_above_measured_percent": 32.4, "vCPU_hours": 1.4, "longest_run": "Our DFT code, PBE0 relaxation (12 atoms, 18 k-points, 11 steps): 3.6 min on 16 vCPUs (Intel Xeon)"}, {"method": "r²SCAN0", "program": "our DFT code", "values": {"formation energy": -1.078}, "volume_above_measured_percent": 10.9, "vCPU_hours": 0.78, "longest_run": "Our DFT code, r²SCAN0 relaxation (12 atoms, 18 k-points, 7 steps): 71 s on 16 vCPUs (Intel Xeon)"}, {"method": "r²SCANh", "program": "our DFT code", "values": {"formation energy": -1.053}, "volume_above_measured_percent": 10.7, "vCPU_hours": 0.57, "longest_run": "Our DFT code, r²SCANh relaxation (12 atoms, 18 k-points, 7 steps): 48 s on 16 vCPUs (Intel Xeon)"}]}, "without_a_value": [{"methods": ["OFR2 in VASP"], "why": "It gave no result. The electrons did not reach self-consistency."}], "notes_on_the_results": {"notes_on_several_methods": [{"methods": ["AM05", "BLYP", "revPBE", "RPBE", "revTPSS", "B3LYP"], "note": "Its relaxation moved far from the starting structure, so its bonding may differ from the real crystal's."}, {"methods": ["AM05", "BLYP", "PBE", "revPBE", "RPBE", "revTPSS", "B3LYP", "HSE06", "PBE0"], "note": "Its layers, chains or molecules are all but unbound in this functional, so its volume probably depends on where the relaxation stopped."}]}}